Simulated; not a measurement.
{"formula": "Ca2NiRhSn2", "space_group": "Pmc2_1", "property": "orbital make-up of the electronic states", "method": {"name": "r²SCAN, with Löwdin's projections of the states", "program": "our DFT code", "known_error": "In our tests on 61 crystals, our DFT code and VASP agreed within 0.05 eV on a centre and 1 point on a share nine times in ten, but another choice of orbitals often changes a share by 10 to 60% of itself, and typically moves a centre by 0.1 eV, or by 0.3 for an early metal's d and 0.7 for a metal's p."}, "notes": ["Our DFT code projects the states on free atoms' orbitals, made orthogonal by Löwdin's method, and our own script averages over energy, so counts and shares are approximate.", "A shell's centre is the mean energy of the middle 80% of its filled states, over all its element's atoms, and its marks are the means around their 10% and 90% points. Its count includes its share of the bonds, so a formally empty shell has one too.", "Energies are from the Fermi level, and states are counted down to −12 eV, or −17 for Sn 5s and Sn 5p. A shell may have gaps between its marks, so its centre is a mean and needn't be a level. Weight in a distant band can pull a mark far out, and the centre too.", "Densities of states are of both spins, and are converged to about 5%, except beside narrow peaks and in dips. Those at the Fermi level are averaged over about 0.1 eV, so beside a steep edge they take in its tail.", "The rest of the states lies in shells that aren't named, such as most elements' outer s, or in no orbital, as between the atoms. Most metals' empty p shells aren't projected on, so their neighbours' counts and shares take in part of that weight.", "The empty d shell of Ca is projected on for the shares, and not for the counts.", "The d shell of Ca is wide enough to take in part of the neighbours' states, so its weight at the Fermi level can be too high.", "These states are calculated without spin–orbit coupling, which would split Sn 5p."], "values": {"filled_shells": {"Ni 3d": {"electrons_per_atom": 9.0, "centre_eV": -1.48, "lower_mark_eV": -2.5, "upper_mark_eV": -0.7}, "Rh 4d": {"electrons_per_atom": 8.7, "centre_eV": -2.06, "lower_mark_eV": -3.4, "upper_mark_eV": -0.9}, "Sn 5s": {"electrons_per_atom": 1.6, "centre_eV": -7.61, "lower_mark_eV": -8.8, "upper_mark_eV": -4.1}, "Sn 5p": {"electrons_per_atom": 3.3, "centre_eV": -2.58, "lower_mark_eV": -4.2, "upper_mark_eV": -0.4}}, "states_at_the_fermi_level_per_eV_per_atom": 0.49, "mean_states_per_eV_per_atom_in_ranges_from_the_fermi_level": {"−1.5 to 0 eV": 1.15, "−0.3 to 0 eV": 0.64, "0 to 0.3 eV": 0.47, "0 to 1.5 eV": 0.43}, "shares_at_the_fermi_level_percent": {"Sn 5p": 35, "Ca 3d": 20, "Rh 4d": 17, "Ni 3d": 17, "Sn 5s": 2, "the rest": 8}, "states_at_the_fermi_level_per_eV_per_atom_of_its_element": {"Ca 3d": 0.3, "Ni 3d": 0.49, "Rh 4d": 0.5, "Sn 5s": 0.03, "Sn 5p": 0.51}}, "structure": {"cell": {"a": 4.545, "b": 7.647, "c": 7.369}, "sites": [["Ca", "2a", 0, 0.0618, 0], ["Ca", "2b", 0.5, 0.4326, 0.0378], ["Ni", "2a", 0, 0.3491, 0.702], ["Rh", "2b", 0.5, 0.1515, 0.3194], ["Sn", "2a", 0, 0.339, 0.3439], ["Sn", "2b", 0.5, 0.1766, 0.6894]], "relaxed_in": "r²SCAN", "starting_structure": "a calculated one, made by putting other elements into a structure from the Materials Project or the Crystallography Open Database and relaxing it with the learned potential PET-OMat"}, "ground_state": {"method": "r²SCAN", "program": "our DFT code", "energy_above_hull_meV_per_atom": 13, "magnetic_order": "none"}, "notes_on_the_results": {"notes": ["Within 1.5 eV of the Fermi level the density of states, per eV and atom and averaged over about 0.1 eV, is highest (3.03) at −1.35 eV. It stays above half of that from −1.78 to −1.18 eV, which reaches beyond those 1.5 eV. Within 1.5 eV of the Fermi level it is lowest (0.27) at the upper end of that range."]}, "run_times": {"this_property": ["Our DFT code, r²SCAN single point with density of states, 2 runs (12 atoms, 200 k-points, 1,215-point k-mesh for the density of states): 67 to 72 s each on 16 vCPUs (AMD EPYC).", "Of these, the runs added for the analysis of the shells (methods run: r²SCAN) used 19 vCPU-minutes.", "Of these, the runs added for the analysis of the Fermi level (methods run: r²SCAN) used 18 vCPU-minutes.", "A calculation may also rest on runs that weren't added for it."]}}